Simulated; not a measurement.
{"title": "On fluorinated monoclinic HfO₂(-111), with 18.3 F per nm², one Hf atom takes 1 SCH₃ in exchange for the surface's halide", "sort": "ligand exchange", "process": "A model of a step in thermal atomic layer etching. Materials and reagents are varied systematically, so this pair needn't be a known or workable etch.", "surface": "fluorinated monoclinic HfO₂(-111), with 18.3 F per nm². The reacting atom is one of the top Hf atoms, chosen for its bonds to F. As prepared it has 5 F and 3 O as neighbours, of which 1 F is terminal. But the starting surface here is a rebuilt form that a search found, 1.19 eV below the prepared one in r²SCAN+rVV10, in which the Hf atom has already come out onto the surface, 6.3 Å from its site, and has 6 F as neighbours. An O and an F have also traded sites 8 Å from that atom, which gives 0.2 eV of that gain.", "notation": "Each energy is that of its equation's right side less the left, so it's negative where energy is released. What isn't in square brackets is a gas.", "series": [{"series": "On fluorides and fluorinated surfaces, a metal atom takes 1 SCH₃ in exchange for the surface's halide", "what_changes": "the surface", "here": "fluorinated monoclinic HfO₂(-111), with 18.3 F per nm²"}, {"series": "On fluorinated monoclinic HfO₂(-111), with 18.3 F per nm², one Hf atom takes 1 of an anionic ligand in exchange for the surface's halide", "what_changes": "the ligand", "here": "SCH₃"}, {"series": "On fluorinated monoclinic HfO₂(-111), with 18.3 F per nm², one Hf atom takes one SCH₃ after another", "what_changes": "their number", "here": 1}], "method": {"slab": "The slab was cut from the bulk crystal, with 3 trilayers, of which the lowest is held. Some of the top layer's O were each exchanged for two F, at places that were sought with the learned potential PET-MAD and ranked in r²SCAN+rVV10. That layer is an oxyfluoride, with about a quarter of the F below the surface. Its back has the same ending, which is held too. For this record DFT relaxed all but the 48 held atoms of the slab's 132 (Hf₃₆O₄₈F₄₈), in a periodic cell of 11.87 by 12.09 Å at 114° (1.31 nm²) that is 30 Å high.", "dft": "Plane-wave PAW DFT in our DFT code, with a cutoff of 570 eV (around which the plane waves fade out), the Γ point alone, Gaussian smearing of 0.02 eV and a dipole correction. Each gas is one molecule in a box, at the same cutoff. Structures were converged on r²SCAN+rVV10's own forces, to 0.03 eV/Å unless a doubt says otherwise, by our optimiser, in which a learned potential only chooses the next point. Each energy is then a single point with a search for lower electronic states, magnetic ones included. The values in HSE06-D3(BJ), rev-vdW-DF2, RPBE and ωB97M-V are such single points on r²SCAN+rVV10's structures, and not those methods' own minima or saddles. RPBE has no dispersion term, so can put a state that dispersion binds, as it does a large adsorbed molecule, far too high.", "search": "Each changed surface was searched with the potential PET-MAD-S 1.6, learned from r²SCAN without spin, with D3(BJ) added, in 528 to 816 relaxations from random starts, short hot dynamics, ligands placed anew and hops of anions. Only forms in which every ligand is whole and bonded to the reacting atom, and no other metal atom has moved by over 1.6 Å, were counted. Those counts include a deeper search, from new starts and with more moves of anions, for the starting surface, the surface with 1 SCH₃ on its Hf atom and 1 F fewer and the surface without its Hf atom and 4 F. The prepared surface stays the start unless DFT puts another form over 0.1 eV lower. A further search began from a form of the state before that DFT had relaxed. More starts were then made from these states' forms and their relatives' (with other ligands, or more or fewer, on this slab or a like one), and most were first relaxed and ranked with a second learned potential. Such a start led DFT to the given form of [the starting surface], [the surface with 1 SCH₃ on its Hf atom and 1 F fewer] and [the surface without its Hf atom and 4 F]. This record's counts and times leave out that ranking, and the starts that weren't kept. Molecules' shapes and spins were searched with the learned potential OrbMol-v2. DFT relaxed the lowest one or few of each, and its own lowest is given. A lower form may exist."}, "known_errors": ["This sort missed our check against the temperatures at which chlorosilanes and TiCl₄ begin to etch fluoride powders, which tests only an order. Over 17 cases, the energy of an atom's whole removal from one flat face in r²SCAN+rVV10 put 28 of 38 like pairs (74%) in the measured order, where the mark was 75% and chance gives 50%. Those cases rest on seven slabs, and no other ligand or sort of surface was tested.", "A search with twice the effort and another seed led DFT to a form of one of the changed surfaces over 0.1 eV lower in 11 of 46 repeated cases (by up to 1.33 eV). Those repeats were made without any deeper search. On halides, slabs with 1.5 to 2.1 times the atoms changed 12 cases' energies by 0.076 eV on average (2.1% of their mean size), and by at most 0.22. VASP, on the same structures and where it found the same total moments, changed 26 cases' energies by 0.035 eV on average (1.3% of their mean size), and by at most 0.18. A finer k-mesh changed 24 cases' energies by 0.007 eV on average (0.2% of their mean size), and by at most 0.08.", "With two or more ligands on the atom, one search alone can miss a far lower form. ", "Molecules and crystals passed our check of the changes between like cases, against measured or tabulated enthalpies, which include the vibrations that these energies lack. r²SCAN+rVV10's mean errors, with their shares of the enthalpies' mean size, were 0.17 eV (5%) for 19 sublimations of halides, 0.10 eV (9%) for 13 gaseous dimers and adducts, 0.31 eV (33%) for 9 gas reactions that each exchange two to four F for Cl (half of it from InF₃ alone) and 0.33 eV (35%) for 4 reactions that form gaseous acetylacetonates. In the first two groups its values mostly lie above the enthalpies. On r²SCAN+rVV10's structures the four shares were 4, 8, 50 and 52% in HSE06-D3(BJ); 11, 10, 39 and 46% in rev-vdW-DF2; 43, 42, 41 and 53% in RPBE; 4, 5, 35 and 24% in ωB97M-V.", "Energies are electronic ones, extrapolated to no smearing, with no zero-point, thermal or entropy terms and no spin–orbit coupling. They hold for this slab and coverage, and the slab's size wasn't varied for this case.", "These are differences between minima. No barrier was calculated, nor any decomposition of the ligands, and each gas is the one written molecule, though some would condense or form larger ones."], "doubts": ["Some of these results are doubtful; see the notes after them."], "values": [{"quantity": "energy to take up the last ligand from its acid", "definition": "[the starting surface] + CH₃SH → [the surface with 1 SCH₃ on its Hf atom and 1 F fewer] + HF", "eV": {"r²SCAN+rVV10": 0.5, "HSE06-D3(BJ)": 0.36, "rev-vdW-DF2": 0.7, "RPBE": 1.84, "ωB97M-V": 0.49}, "agreement": "The 4 methods with dispersion agree on the sign, and span 0.34 eV, or 68% of r²SCAN+rVV10's value. RPBE, without dispersion, has the same sign as r²SCAN+rVV10."}, {"quantity": "energy for the atom to leave with its ligands", "definition": "[the surface with 1 SCH₃ on its Hf atom and 1 F fewer] → [the surface without its Hf atom and 4 F] + HfF₃(SCH₃)", "eV": {"r²SCAN+rVV10": 3.19, "HSE06-D3(BJ)": 3.09, "rev-vdW-DF2": 2.42, "RPBE": 0.18, "ωB97M-V": 3.33}, "agreement": "The 4 methods with dispersion agree on the sign, and span 0.91 eV, or 29% of r²SCAN+rVV10's value. RPBE, without dispersion, has the same sign as r²SCAN+rVV10."}, {"quantity": "energy for the atom to leave as its plain halide", "definition": "[the starting surface] → [the surface without its Hf atom and 4 F] + HfF₄", "eV": {"r²SCAN+rVV10": 2.78, "HSE06-D3(BJ)": 2.59, "rev-vdW-DF2": 2.19, "RPBE": 1.03, "ωB97M-V": 2.87}, "agreement": "The 4 methods with dispersion agree on the sign, and span 0.68 eV, or 24% of r²SCAN+rVV10's value. RPBE, without dispersion, has the same sign as r²SCAN+rVV10."}, {"quantity": "energy of the whole removal from this site", "definition": "[the starting surface] + CH₃SH → [the surface without its Hf atom and 4 F] + HfF₃(SCH₃) + HF", "eV": {"r²SCAN+rVV10": 3.7, "HSE06-D3(BJ)": 3.45, "rev-vdW-DF2": 3.12, "RPBE": 2.02, "ωB97M-V": 3.81}, "agreement": "The 4 methods with dispersion agree on the sign, and span 0.69 eV, or 19% of r²SCAN+rVV10's value. RPBE, without dispersion, has the same sign as r²SCAN+rVV10."}], "notes": ["With 1 SCH₃, 1 of the surface's own O has changed site. That state's energy includes this, on which the methods can differ much.", "With 1 SCH₃, the Hf atom has moved 6.5 Å from its place in the rebuilt surface."], "states": {"about": "All of these are r²SCAN+rVV10's, unless a key names another method. An atom's number is its place in the cell, and a bonded neighbour is any atom within about 1.3 times the sum of the covalent radii. A slab's gap and edges are those of the whole thin slab at its k-points, surface states and underside included, so they aren't the material's own. Where a molecule has no bound empty level, its LUMO is a state of its box. The dipole is the whole cell's, and is positive where its positive end is on top. Numbers differ from state to state. Positions are those of the reacting atom, its ligands and their bonded neighbours, or of the atoms around a vacancy, with the vacuum along +z.", "each": [{"state": "the starting surface", "formula": "Hf₃₆O₄₈F₄₈", "other_starts_relaxed_by_dft_lie_higher_by_eV": [0.22, 0.35, 0.62, 0.67, 0.68, 0.76, 0.77, 0.9, 1.19], "bonded_neighbours_Å": {"Hf112": "F127 1.88, F131 1.89, F95 1.89, F125 2.19, F130 2.20, F128 2.22"}, "bonds_that_tie_it_to_the_surface_Å": {"Hf112": [2.19, 2.2, 2.22]}, "bader_charges_e": {"Hf112": 2.85}, "gap_eV": {"r²SCAN+rVV10": 5.09, "HSE06-D3(BJ)": 6.27}, "band_edges_from_the_vacuum_eV": {"r²SCAN+rVV10": {"highest_filled": -9.91, "lowest_empty": -4.83}, "HSE06-D3(BJ)": {"highest_filled": -10.78, "lowest_empty": -4.51}}, "dipole_e_Å": -0.24, "positions_Å": "F95 0.26 -3.77 18.75; Hf112 -0.50 -2.18 18.07; F125 -1.22 -0.74 16.59; F127 -1.98 -1.86 19.19; F128 0.85 -2.43 16.33; F130 -1.84 -3.41 16.84; F131 0.70 -0.86 18.68"}, {"state": "the surface with 1 SCH₃ on its Hf atom and 1 F fewer", "formula": "Hf₃₆CH₃SO₄₈F₄₇", "other_starts_relaxed_by_dft_lie_higher_by_eV": [0.54, 0.63, 0.66, 0.99, 1.03, 1.61, 1.61, 1.63, 1.65], "bonded_neighbours_Å": {"Hf111": "F128 1.88, F130 1.88, F131 2.05, F123 2.16, F126 2.23, S132 2.59"}, "bonds_that_tie_it_to_the_surface_Å": {"Hf111": [2.05, 2.16, 2.23]}, "ligands'_bonds_to_metal_atoms_Å": ["SCH₃: S132–Hf106 2.71, S132–Hf111 2.59"], "rise_from_its_starting_place_Å": -0.3, "bader_charges_e": {"Hf111": 2.77, "S132": -0.61, "sum over the ligands": -0.46}, "gap_eV": {"r²SCAN+rVV10": 3.89, "HSE06-D3(BJ)": 4.81}, "band_edges_from_the_vacuum_eV": {"r²SCAN+rVV10": {"highest_filled": -8.32, "lowest_empty": -4.44}, "HSE06-D3(BJ)": {"highest_filled": -8.96, "lowest_empty": -4.15}}, "dipole_e_Å": -0.01, "positions_Å": "Hf106 -4.39 1.96 14.56; Hf111 -5.70 1.72 17.77; F123 -6.84 3.13 16.59; F126 -4.45 0.71 16.23; F128 -6.67 2.47 19.19; F130 -4.48 0.86 18.91; F131 -7.08 0.40 17.01; S132 -4.01 3.43 16.80; C133 -2.39 2.91 17.46; H134 -1.62 3.29 16.79; H135 -2.29 3.35 18.44; H136 -2.33 1.83 17.53"}, {"state": "CH₃SH", "formula": "CH₄S", "bonded_neighbours_Å": {"H1": "S2 1.34"}, "bader_charges_e": {"H1": -0.06, "S2": 0.02}}, {"state": "HF", "formula": "HF", "bonded_neighbours_Å": {"H1": "F2 0.92"}, "bader_charges_e": {"H1": 0.72, "F2": -0.72}}, {"state": "the surface without its Hf atom and 4 F", "formula": "Hf₃₅O₄₈F₄₄", "other_starts_relaxed_by_dft_lie_higher_by_eV": [0.29, 0.32, 0.35, 0.35, 0.69, 0.93, 1.0, 1.0, 1.02, 1.18], "bonded_neighbours_Å": {"F124": "Hf105 1.89", "F126": "Hf111 1.89", "F121": "Hf103 1.89", "Hf105": "F124 1.89, F100 2.22, O93 2.11, O110 2.14, O88 2.18, O86 2.21, O80 2.23", "F123": "Hf106 1.90", "Hf112": "F127 1.87, F116 2.10, F99 2.22, F113 2.43, O85 2.05, O110 2.12, O88 2.14", "Hf106": "F123 1.90, F119 2.18, O89 2.10, O108 2.12, O85 2.14, O91 2.23, O79 2.27"}, "gap_eV": {"r²SCAN+rVV10": 5.04, "HSE06-D3(BJ)": 6.23}, "dipole_e_Å": -0.01, "positions_Å": "Hf105 -3.50 9.35 14.50; Hf106 2.61 13.06 14.53; Hf112 -0.61 10.79 15.18; F121 -6.46 10.78 16.63; F123 2.82 12.85 16.41; F124 -3.72 9.42 16.38; F126 -7.11 7.24 16.94"}, {"state": "HfF₃(SCH₃)", "formula": "HfCH₃SF₃", "bonded_neighbours_Å": {"Hf1": "F3 1.88, F2 1.89, F4 1.89, S5 2.39"}, "bader_charges_e": {"Hf1": 2.61, "F2": -0.7, "F3": -0.69, "F4": -0.7, "S5": -0.55}, "homo_lumo_gap_eV": {"r²SCAN+rVV10": 4.81, "HSE06-D3(BJ)": 5.69}, "positions_Å": "Hf1 7.50 8.18 9.68; F2 6.32 6.73 9.40; F3 7.64 8.59 11.52; F4 6.85 9.67 8.71; S5 9.66 7.59 8.82; C6 8.86 7.34 7.18; H7 9.00 6.31 6.88; H8 7.78 7.54 7.17; H9 9.32 8.02 6.47"}, {"state": "HfF₄", "formula": "HfF₄", "bonded_neighbours_Å": {"Hf1": "F5 1.89, F2 1.89, F4 1.89, F3 1.89"}, "bader_charges_e": {"Hf1": 2.78, "F5": -0.69}}]}, "notes_on_the_results": {"doubts": ["In the surface with 1 SCH₃ on its Hf atom and 1 F fewer, 4 atoms that lay over 6 Å from the site have moved by over 0.9 Å, so its energy includes a wider rearrangement, and may depend on the cell."]}, "run_times": ["r²SCAN+rVV10 relaxation in our DFT code, with the learned potential PET-MAD choosing the steps, 36 runs (127 to 136 atoms): 49 to 354 s each on 16 vCPUs (AMD EPYC, AMD EPYC 9755, Intel Xeon).", "r²SCAN+rVV10 single point in our DFT code, with a search for lower electronic states, 36 runs (127 to 136 atoms): 107 to 847 s each on 16 vCPUs (AMD EPYC, AMD EPYC 9755, Intel Xeon).", "search for low forms with the learned potential PET-MAD and D3(BJ), 9 runs (127 to 136 atoms): 1,112 to 7,821 s each on 16 vCPUs (AMD EPYC, Intel Xeon).", "search for low forms with the learned potential PET-MAD and D3(BJ), 2 runs (132 atoms): 2,645 to 3,143 s each on 32 vCPUs (AMD EPYC).", "rev-vdW-DF2 single point in our DFT code, with a search for lower electronic states, 4 runs (127 to 136 atoms): 71 to 207 s each on 16 vCPUs (AMD EPYC, AMD EPYC 9755).", "RPBE single point in our DFT code, with a search for lower electronic states, 4 runs (127 to 136 atoms): 51 to 153 s each on 16 vCPUs (AMD EPYC, AMD EPYC 9755).", "HSE06-D3(BJ) single point in our DFT code, with a search for lower electronic states, 4 runs (127 to 136 atoms): 23 to 29 s each on one H100.", "ωB97M-V single point in our DFT code, with a search for lower electronic states, 4 runs (127 to 136 atoms): 56 to 79 s each on one H100.", "search for a molecule's low forms with the learned potential OrbMol-v2, 4 runs (2 to 9 atoms): 11 to 39 s each on 8 vCPUs (AMD EPYC, Intel Xeon).", "r²SCAN+rVV10 relaxation of a molecule in our DFT code, with the learned potential OrbMol-v2 choosing the steps, 4 runs (2 to 9 atoms): 12 to 43 s each on 16 vCPUs (AMD EPYC, Intel Xeon).", "r²SCAN+rVV10 single point of a molecule in our DFT code, with a search for lower electronic states, 4 runs (2 to 9 atoms): 32 to 225 s each on 8 vCPUs (AMD EPYC, Intel Xeon).", "rev-vdW-DF2 single point of a molecule in our DFT code, with a search for lower electronic states, 4 runs (2 to 9 atoms): 18 to 73 s each on 8 vCPUs (AMD EPYC).", "RPBE single point of a molecule in our DFT code, with a search for lower electronic states, 4 runs (2 to 9 atoms): 9 to 58 s each on 8 vCPUs (AMD EPYC, Intel Xeon).", "HSE06-D3(BJ) single point of a molecule in our DFT code, with a search for lower electronic states, 2 runs (2 to 6 atoms): 19 to 25 s each on 8 vCPUs (AMD EPYC).", "ωB97M-V single point of a molecule in our DFT code, with a search for lower electronic states, 2 runs (2 to 6 atoms): 66 to 85 s each on 8 vCPUs (AMD EPYC).", "HSE06-D3(BJ) single point of a molecule in our DFT code, with a search for lower electronic states (9 atoms): 120 s on 16 vCPUs (Intel Xeon).", "ωB97M-V single point of a molecule in our DFT code, with a search for lower electronic states (9 atoms): 225 s on 16 vCPUs (AMD EPYC).", "HSE06-D3(BJ) single point of a molecule in our DFT code, with a search for lower electronic states (5 atoms): 11 s on one H200.", "ωB97M-V single point of a molecule in our DFT code, with a search for lower electronic states (5 atoms): 17 s on one H100."]}